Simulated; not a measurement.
{"formula": "NaLiPo", "space_group": "P4/nmm", "property": "Bader charges", "method": {"name": "r²SCAN+rVV10, with Bader's analysis of the density", "program": "our DFT code", "known_error": "In our tests on over 100 crystals, our DFT code's and VASP's mean charges of an element differed by 0.01 e in the median, and by about 0.3 e at most, in perchlorates, where our DFT code's match a calculation with all the electrons."}, "notes": ["A Bader charge is not an oxidation state: in a salt it's usually smaller, and in an alloy it also counts how the atoms share the space.", "Our own script averages the atoms' charges, and gives any maximum of the density on a bond between two like atoms of a non-metal or metalloid to those atoms.", "The values leave out spin–orbit coupling.", "The remaining notes are on the crystal's structure and ground state.", "Nearly all the compounds of Po from which the hull is built are copies of like elements' compounds, so a missing competing phase is likelier than usual.", "Without spin–orbit coupling, the gap in r²SCAN+rVV10 of a compound of Pb, Bi or Po can be far wider than the real one, as it is in PbTe and Bi₂Te₃.", "With spin–orbit coupling a gap in r²SCAN+rVV10 is usually too narrow, so it needn't be nearer the real one than the gap without."], "structure": {"origin_choice": 2, "cell": {"a": 4.615, "c": 7.499}, "sites": [["Na", "2c", 0.25, 0.25, 0.3431], ["Li", "2a", 0.75, 0.25, 0], ["Po", "2c", 0.25, 0.25, 0.7699]], "relaxed_in": "r²SCAN+rVV10", "starting_structure": "a guess, made by putting other elements into another crystal's structure, with its cell estimated from like compounds, by learned potentials and a fit to DFT's volumes"}, "values": {"mean_charges_e": {"Na": 0.84, "Li": 0.87, "Po": -1.7}, "mean_basin_volumes_Å3": {"Na": 11.0, "Li": 4.0, "Po": 64.8}}, "ground_state": {"method": "r²SCAN+rVV10", "program": "our DFT code", "energy_above_hull_meV_per_atom": 0, "magnetic_order": "none"}, "run_times": {"this_property": ["Our DFT code, r²SCAN+rVV10 single point with Bader charges (6 atoms, 256 k-points): 6 s on 4 vCPUs (AMD EPYC)."]}}